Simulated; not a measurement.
{"material": "amorphous Al₈₀Hf₂₀ oxynitride with 50% N", "family": "amorphous high-κ oxides", "design": {"base": "Al", "second": "Hf", "second_percent": 20, "third": null, "third_percent": 0, "fourth": null, "fourth_percent": 0, "nitrogen": 50}, "nominal_atomic_percent": {"Al": 35.09, "Hf": 8.77, "N": 28.07, "O": 28.07}, "method": "One cell of this glass, which learned potentials quenched from the melt and DFT then relaxed. One cell's values scatter about the glass's. Springs kept the hot anions from pairing. So fast a quench leaves more disorder than a real glass has, and the composition may really crystallise or unmix. VASP then calculated the cells in r²SCAN+rVV10 at one k-point, without spin. A cell counts as relaxed if no force is over 0.15 eV/Å. A learned potential proposes how the ions follow a strain or a field, and directions in which it slides are pinned. That can leave one cell's modulus a fifth too high. The moduli are Voigt's averages, an upper bound. Neighbours are counted within 1.32 times the cation's usual distance to its three nearest anions, and their means are over the cations. The mean bond length averages each kind of bond's median. The formation energy is from the elements' crystals and molecules, whose runs had their own cutoff and k-meshes, with no correction. The electrons' responses are plain r²SCAN's. The spectrum is of independent electrons on a finer mesh, with the empty bands raised by HSE06's shift. Tauc's line is fitted where α is 30,000 to 200,000 per cm, and no gap is given where it ends well below the cells' lowest transitions. The index is at 633 nm, from ε∞ in a finite field, with that spectrum's dispersion.", "check_against_measurements": {"summary": "Against measurements on dense films and bulk glasses of oxides and oxynitrides, this method's mean error, and its root-mean-square error in a change, were: density 1% low and 5% (45 cases); Young's modulus 18% low and 21% (29 cases); index 1% high and 3% (34 cases); dielectric constant κ 3% low and 37% (76 cases); Tauc gap 13% low and 23% (31 cases, and 1 with no value). Over amorphous materials of all sorts, they were 1% high and 2% for 50 bond lengths, and 1% high and 13% for 53 coordination numbers. No formation energy or thermal conductivity was compared.", "properties": {"density": {"bar": "met", "least_change_taken_as_resolved": "12%"}, "Young's modulus": {"bar": "missed, with an error in a change of 21% (23% among films), against a bar of 11% and 64% for predicting no change", "least_change_taken_as_resolved": "26%"}, "refractive index": {"bar": "missed, with an error in a change of 4.1% among films, against a bar of 3.5% and 19% for predicting no change", "least_change_taken_as_resolved": "7%"}, "dielectric constant κ": {"bar": "missed, with an error in a change of 37% (45% among films), against a bar of 15% and 90% for predicting no change", "least_change_taken_as_resolved": "57%"}, "Tauc gap": {"bar": "missed, with an error in a change of 23%, against a bar of 9% and 39% for predicting no change", "least_change_taken_as_resolved": "26%"}, "mean bond length": {"bar": "missed, with an error in a change of 2.7% among films, against a bar of 2% and 22% for predicting no change", "least_change_taken_as_resolved": "4%"}, "mean coordination number": {"bar": "missed, with an error in a change of 13% (15% among films), against a bar of 10% and 69% for predicting no change", "least_change_taken_as_resolved": "17%"}}}, "atoms_in_the_cell": {"Al": 34, "Hf": 9, "N": 28, "O": 27}, "density_g_per_cm3": 4.776, "youngs_modulus_gpa": 161.86, "mean_coordination": 4.465, "mean_bond_length_angstrom": 1.917, "formation_energy_ev_per_atom": -2.286, "static_dielectric_constant": 12.244, "refractive_index": 2.018, "tauc_gap_ev": 3.916, "bulk_modulus_gpa": 137.468, "shear_modulus_gpa": 62.074, "electronic_dielectric_constant": 3.921, "hse06_gap_between_levels_at_gamma_ev": 3.568, "failures": [], "structure_from_the_learned_potential": {"cubic_cell_side_angstrom": 10.536, "positions_angstrom": {"Al": [[9.404, 7.732, 2.635], [6.64, 4.777, 8.922], [2.634, 5.52, 1.102], [9.413, 6.851, 8.518], [9.772, 9.392, 7.56], [1.992, 3.37, 9.533], [7.342, 9.295, 0.855], [10.023, 5.155, 1.035], [0.721, 5.339, 6.868], [5.05, 7.736, 1.645], [0.328, 9.115, 4.93], [2.016, 8.958, 2.947], [4.794, 6.965, 7.19], [7.614, 3.351, 0.503], [6.095, 1.107, 2.032], [0.14, 2.035, 0.971], [4.222, 6.622, 3.994], [1.197, 1.297, 3.982], [9.119, 4.484, 5.666], [5.601, 10.136, 6.715], [1.094, 6.055, 3.731], [2.867, 8.689, 0.099], [0.525, 1.565, 7.595], [3.945, 3.898, 7.486], [3.176, 2.526, 1.849], [9.52, 4.032, 8.967], [3.667, 6.136, 9.354], [7.408, 6.385, 0.233], [5.801, 8.892, 9.359], [2.195, 0.095, 6.224], [7.853, 9.684, 3.49], [5.478, 4.6, 1.748], [1.673, 8.08, 7.919], [4.094, 1.776, 4.868]], "Hf": [[3.341, 0.96, 9.873], [10.523, 9.529, 0.253], [8.104, 0.961, 5.704], [7.388, 5.685, 3.313], [7.815, 1.19, 8.896], [4.909, 9.778, 3.939], [7.232, 7.736, 5.867], [8.645, 2.585, 3.14], [2.116, 3.678, 5.142]], "N": [[6.148, 9.664, 2.248], [4.033, 0.151, 5.845], [5.525, 6.214, 2.724], [2.679, 2.41, 3.621], [7.85, 3.314, 9.042], [0.936, 9.224, 6.709], [8.71, 6.246, 1.727], [1.792, 9.614, 1.281], [3.738, 8.218, 3.181], [3.607, 6.997, 0.509], [9.449, 3.433, 1.019], [6.576, 9.551, 5.132], [0.348, 4.976, 5.056], [8.729, 2.825, 5.169], [1.27, 1.87, 5.875], [6.663, 0.986, 7.258], [6.351, 7.823, 0.282], [5.867, 8.413, 7.55], [0.502, 7.773, 3.575], [1.715, 10.154, 4.302], [6.412, 4.801, 0.208], [7.672, 0.966, 3.427], [1.912, 2.308, 0.488], [4.186, 9.685, 9.788], [6.965, 3.795, 2.612], [8.998, 9.227, 1.695], [4.975, 5.305, 8.159], [9.397, 0.68, 7.541]], "O": [[2.285, 4.553, 7.093], [10.002, 0.826, 10.382], [3.567, 2.801, 8.819], [8.863, 7.929, 6.943], [0.557, 6.761, 7.769], [0.018, 1.7, 2.743], [3.223, 7.224, 7.952], [9.57, 8.559, 9.186], [5.163, 6.806, 5.488], [7.753, 6.237, 8.957], [5.075, 1.241, 3.552], [7.15, 10.019, 9.766], [2.373, 5.037, 9.913], [8.026, 7.797, 3.837], [7.826, 5.673, 5.315], [1.979, 0.717, 8.243], [3.748, 4.241, 1.678], [2.784, 5.609, 4.152], [1.055, 5.497, 1.942], [1.498, 8.527, 9.562], [9.586, 4.837, 7.353], [10.025, 5.538, 9.83], [4.115, 3.244, 5.86], [4.465, 1.569, 1.075], [9.271, 9.897, 4.868], [7.134, 1.66, 0.646], [0.457, 3.049, 8.663]]}}, "structure_relaxed_by_dft": {"cubic_cell_side_angstrom": 10.519, "positions_angstrom": {"Al": [[9.387, 7.709, 2.614], [6.63, 4.776, 8.894], [2.627, 5.493, 1.083], [9.409, 6.84, 8.492], [9.76, 9.382, 7.529], [1.99, 3.329, 9.509], [7.338, 9.282, 0.848], [10.014, 5.158, 1.03], [0.722, 5.299, 6.889], [5.035, 7.731, 1.629], [0.316, 9.081, 4.894], [2.015, 8.963, 2.881], [4.794, 6.946, 7.164], [7.578, 3.357, 0.502], [6.093, 1.116, 2.038], [0.124, 2.059, 0.971], [4.212, 6.62, 3.968], [1.189, 1.312, 3.972], [9.094, 4.479, 5.681], [5.592, 10.119, 6.715], [1.095, 6.033, 3.733], [2.868, 8.644, 0.07], [0.521, 1.542, 7.615], [3.955, 3.853, 7.498], [3.169, 2.547, 1.869], [9.5, 4.034, 8.979], [3.662, 6.112, 9.322], [7.399, 6.376, 0.229], [5.799, 8.872, 9.337], [2.182, 0.048, 6.073], [7.85, 9.673, 3.483], [5.474, 4.611, 1.736], [1.677, 8.068, 7.904], [4.101, 1.771, 4.875]], "Hf": [[3.286, 0.909, 9.937], [10.513, 9.539, 0.217], [8.071, 0.951, 5.714], [7.37, 5.678, 3.325], [7.806, 1.196, 8.91], [4.917, 9.752, 3.931], [7.225, 7.725, 5.861], [8.623, 2.6, 3.14], [2.128, 3.665, 5.157]], "N": [[6.158, 9.653, 2.249], [4.025, 0.13, 5.828], [5.526, 6.22, 2.716], [2.686, 2.4, 3.64], [7.825, 3.318, 9.024], [0.957, 9.224, 6.68], [8.683, 6.228, 1.727], [1.837, 9.682, 1.216], [3.731, 8.21, 3.136], [3.608, 6.969, 0.498], [9.418, 3.446, 0.986], [6.595, 9.568, 5.135], [0.353, 4.946, 5.065], [8.703, 2.821, 5.167], [1.304, 1.824, 5.899], [6.646, 0.993, 7.263], [6.343, 7.815, 0.28], [5.877, 8.391, 7.53], [0.508, 7.756, 3.539], [1.694, 10.133, 4.249], [6.389, 4.811, 0.192], [7.667, 0.977, 3.404], [1.891, 2.354, 0.537], [4.183, 9.645, 9.761], [6.947, 3.8, 2.589], [9.008, 9.205, 1.669], [4.971, 5.295, 8.126], [9.368, 0.675, 7.514]], "O": [[2.289, 4.514, 7.109], [9.936, 0.85, 10.377], [3.571, 2.738, 8.816], [8.862, 7.921, 6.914], [0.556, 6.761, 7.715], [0.009, 1.724, 2.748], [3.225, 7.21, 7.919], [9.559, 8.563, 9.152], [5.158, 6.834, 5.455], [7.751, 6.233, 8.933], [5.088, 1.239, 3.572], [7.146, 9.999, 9.746], [2.385, 5.0, 9.884], [8.002, 7.786, 3.819], [7.806, 5.673, 5.328], [1.849, 0.716, 8.476], [3.749, 4.25, 1.698], [2.781, 5.606, 4.18], [1.058, 5.473, 1.943], [1.474, 8.422, 9.571], [9.558, 4.842, 7.358], [10.023, 5.557, 9.816], [4.131, 3.233, 5.861], [4.452, 1.562, 1.119], [9.259, 9.882, 4.836], [7.095, 1.668, 0.628], [0.449, 3.061, 8.642]]}}, "run_times": ["melt and quench on the learned potential PET-MAD-S 1.6 (with VASP's single points, to correct its pressure), 6 runs (98 to 105 atoms): 2,846 to 7,466 s each on 4 vCPUs (AMD EPYC, Intel Xeon).", "r²SCAN+rVV10 relaxation in VASP, 6 runs (98 to 105 atoms): 203 to 911 s each on 16 vCPUs (AMD EPYC, Intel Xeon).", "r²SCAN response to a field in VASP, 4 runs (98 atoms): 597 to 900 s each on 16 vCPUs (AMD EPYC, Intel Xeon).", "r²SCAN+rVV10 force constants in VASP, 4 runs (98 atoms): 490 to 710 s each on 16 vCPUs (AMD EPYC, Intel Xeon).", "r²SCAN+rVV10 elastic constants in VASP, 6 runs (98 to 105 atoms): 619 to 802 s each on 16 vCPUs (AMD EPYC, Intel Xeon).", "HSE06 levels in VASP, 4 runs (98 atoms): 81 to 151 s each on 16 vCPUs (AMD EPYC, Intel Xeon).", "r²SCAN optical spectrum in VASP, 4 runs (98 atoms): 552 to 841 s each on 16 vCPUs (AMD EPYC, Intel Xeon)."]}